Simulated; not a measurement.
{"formula": "Ga5As3S3", "space_group": "Pmm2", "property": "point defect", "of": {"defect": "S vacancy", "site": ["S", "1b", 0, 0.5, 0.7964]}, "method": {"name": "DD-RSH-CAM supercell at one k-point, with the atoms held where r²SCAN left them after a search in PBEsol, and corrected for its size", "program": "VASP 6.6.1, with our DFT code for the band gap and the permittivities, and pydefect 0.10.1 for the correction", "known_error": "Seven anion vacancies' levels were 0.2 eV from measured ones on average."}, "notes": ["Charges from +2 to −2 were calculated, in a supercell of 55 atoms whose images lie 9.6 Å apart. There, at one mean-value k-point, away from Γ, VASP relaxed twelve defect structures with PBEsol, and then, with r²SCAN, the best at each charge that the defect held. A relaxation stops, often at its first step in the second functional, once it is predicted to gain under 4 meV more in the first or 8 meV in the second, and that gain is counted. One that runs out of steps may have up to 50 meV left. The size correction (after Kumagai and Oba) uses a static permittivity of 10.2 to 12.7 by axis. Of two sites it is on the one that is lowest at a charge of +2, by 0.48 eV in PBEsol. Its other charges were started only there, and on another site its levels may differ.", "The remaining notes are on the crystal's structure and ground state.", "The gap in r²SCAN is typically 20 to 30% too narrow, by our tests."], "structure": {"cell": {"a": 3.884, "b": 11.606, "c": 5.577}, "sites": [["Ga", "1a", 0, 0, 0], ["Ga", "2g", 0, 0.3454, 0.0274], ["Ga", "2h", 0.5, 0.1748, 0.5042], ["As", "1c", 0.5, 0, 0.2597], ["As", "2g", 0, 0.1767, 0.7627], ["S", "1b", 0, 0.5, 0.7964], ["S", "2h", 0.5, 0.3401, 0.2738]], "relaxed_in": "r²SCAN", "starting_structure": "a calculated one, made by putting other elements into a structure from the Materials Project or the Crystallography Open Database and relaxing it with the learned potential PET-OMat"}, "values": {"host_band_gap_eV": 1.98, "stable_charges": [0, -1], "transition_levels": [{"charges": "0/-1", "above_valence_band_eV": 1.82, "below_conduction_band_eV": 0.15}]}, "ground_state": {"method": "r²SCAN", "program": "our DFT code", "energy_above_hull_meV_per_atom": 20, "magnetic_order": "none"}, "notes_on_the_results": {"notes": ["VASP then ran DD-RSH-CAM on three of the defect's structures and on the perfect cell, with the atoms held. Those are the states that were stable in r²SCAN or might become so, and the hybrid hasn't tested any other charge. The valence-band top is the perfect cell's highest level, moved by r²SCAN's step from its k-point to the true top, and the gap of 2.0 eV is DD-RSH-CAM's by our DFT code. DD-RSH-CAM's share of exact exchange falls from 100% at short range to 13% at long range, which is the inverse of the crystal's electronic permittivity, and is half way between at 0.4 Å.", "As the Fermi level rises through the gap, the defect's charge goes from 0 to −1. (0/−1) lies 1.82 eV above the valence-band top and 0.15 eV below the conduction-band bottom. No positive state was found to be stable in the gap.", "Counting from the valence-band top, the study from r²SCAN's energies, in HSE06's gap of 1.7 eV, has (0/−1) at 1.43 eV. That puts (0/−1) 0.28 eV below HSE06's conduction-band bottom.", "At a charge of 0, its 2 nearest Ga (at first 2.21 Å away) move about 0.3 Å inwards. At a charge of −1, with one unpaired electron and 53% of the atoms' spin on two Ga, its 2 nearest Ga (at first 2.21 Å away) move about 0.35 Å inwards."]}, "run_times": {"this_property": ["Our DFT code, r²SCAN DFPT permittivity and Born charges with their ground state (11 atoms, 100 k-points, further k-points of its own for the field's response): 81 s on 16 vCPUs (AMD EPYC).", "Our DFT code, RPA@r²SCAN dielectric matrix at one q-point with its ground state (11 atoms, 4 k-points, 1,049 empty bands, 150 eV screening cutoff): 67 s on 16 vCPUs (Intel Xeon).", "Our DFT code, DD-RSH-CAM single point (11 atoms, 64 k-points): 83 s on 16 vCPUs (AMD EPYC).", "Our DFT code, DD-RSH-CAM's screened stand-in single point with band energies (11 atoms, 64 k-points, bands at 4 k-points): 2.3 min on 16 vCPUs (AMD EPYC).", "Our DFT code, r²SCAN single point (11 atoms, 32 k-points): 12 s on 4 vCPUs (Intel Xeon).", "Our DFT code, HSE06 single point with band energies (11 atoms, 64 k-points, bands at 4 k-points): 1.8 min on 16 vCPUs (AMD EPYC).", "Our DFT code, r²SCAN single point with band energies (11 atoms, 72 k-points, bands at 4 k-points): 20 s on 4 vCPUs (Intel Xeon).", "Our DFT code, r²SCAN DFPT Γ-point phonons, permittivity and Born charges with their ground state (11 atoms, 100 k-points, further k-points of its own for the field's response): 2.2 min on 16 vCPUs (Intel Xeon).", "pydefect, finite-size charge corrections, 13 runs: 2 to 3 s each on 4 vCPUs, summing to 31 s.", "Its runs, timed or not, include those on the perfect crystal, and the semilocal search for the defect's structures."]}}